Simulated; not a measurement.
{"formula": "Tm4Ir7Ge6", "space_group": "Im-3m", "property": "Bader charges", "method": {"name": "r²SCAN, with Bader's analysis of the density", "program": "our DFT code", "known_error": "In our tests on ten compounds of lanthanides with 4f in the core, our DFT code's charge on the lanthanide was 0.03 to 0.08 e higher than VASP's, and no other element's differed by more."}, "notes": ["Sites are numbered by element in the order of the structure's list, and are given only where an element's atoms differ by 0.05 e or more.", "A Bader charge is not an oxidation state: in a salt it's usually smaller, and in an alloy it also counts how the atoms share the space.", "Our own script averages the atoms' charges, and gives any maximum of the density on a bond between two like atoms of a non-metal or metalloid to those atoms.", "Electrons between the atoms, as in an electride, count as an atom's unless the density has a maximum there.", "The values leave out spin–orbit coupling.", "The remaining notes are on the crystal's structure and ground state.", "Tm is calculated as trivalent, with its 4f electrons held in the core, so their moment and levels are left out. Its PAW file is pslibrary's, regenerated with an added f projector that was set by agreement with VASP.", "The ground state's values with spin–orbit coupling are our DFT code's without it, plus the changes that VASP finds in r²SCAN, since our DFT code can't add it with our PAW files that hold 4f electrons in the core."], "structure": {"cell": {"a": 8.289}, "sites": [["Tm", "8c", 0.25, 0.25, 0.25], ["Ir", "2a", 0, 0, 0], ["Ir", "12d", 0.25, 0, 0.5], ["Ge", "12e", 0.3174, 0, 0]], "relaxed_in": "r²SCAN", "starting_structure": "a calculated one from the Materials Project"}, "values": {"mean_charges_e": {"Tm": 1.75, "Ir": -0.99, "Ge": -0.01}, "charges_of_unlike_sites_e": {"Ir1": -0.94, "Ir2": -1.0}, "mean_basin_volumes_Å3": {"Tm": 13.4, "Ir": 19.8, "Ge": 15.5}}, "ground_state": {"method": "r²SCAN", "program": "our DFT code", "energy_above_hull_meV_per_atom": 0, "magnetic_order_without_4f_moments": "none"}, "run_times": {"this_property": ["Our DFT code, r²SCAN single point with Bader charges (17 atoms, 7×7×7 k-mesh): 46 s on 4 vCPUs (AMD EPYC)."]}}